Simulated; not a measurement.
{"formula": "KLaS2", "space_group": "R-3m", "property": "doping limits", "method": {"name": "r²SCAN+rVV10 supercells of the charged native defects, at one k-point, corrected for their size, and set against HSE06's band edges", "program": "VASP 6.6.1, with our DFT code for the band edges and the permittivity, and pydefect 0.10.1 for the correction", "known_error": "Where two crystals' limits differed by 0.75 eV or more, the one with the lower value had reached the higher measured carrier density in 26 of 26 p-type pairs, mostly against three oxides, and 36 of 47 n-type ones, and in wide gaps the limits can be too hopeful by 0.7 eV or more."}, "notes": ["The limits are from vacancies of K, La and S; interstitial K, La and S; the antisites S on K, S on La, K on S, La on S, La on K and K on La. Net charges are in brackets, with any spin. With its electrons paired, each is taken at its usual charges, or, if it has none, at growing charges of both signs, up to one that is too great for it, and beyond 4 only as far as its ions' full charges lead. Unpaired electrons are tried where one of those states has a level for them. A listed state needn't be the defect's stable one anywhere in the gap, and at a high charge may include carriers that the host traps beside it. The supercell has 48 atoms, and its images lie 11.5 Å apart. There, at one mean-value k-point, away from Γ, VASP relaxed 73 defect structures with PBEsol, and then, with r²SCAN+rVV10, each defect's best at each charge that it held. A relaxation stops, often at its first step in the second functional, once it is predicted to gain under 4 meV more in the first or 8 meV in the second, and that gain is counted. One that runs out of steps may have up to 50 meV left. The size correction (after Kumagai and Oba) uses a static permittivity of 7.2 to 13.9 by axis.", "A limit is the Fermi level at which the first of these native defects costs nothing, and says nothing of whether a dopant dissolves or is shallow.", "The remaining notes are on the crystal's structure and ground state.", "The gap in r²SCAN+rVV10 is typically 20 to 30% too narrow, by our tests."], "structure": {"cell": {"a": 4.273, "c": 21.747}, "sites": [["K", "3a", 0, 0, 0], ["La", "3b", 0, 0, 0.5], ["S", "6c", 0, 0, 0.2374]], "relaxed_in": "r²SCAN+rVV10", "starting_structure": "a measured one from the Crystallography Open Database"}, "values": {"host_band_gap_eV": 3.49, "p_type_limit_above_valence_band_eV": 0.89, "n_type_limit_below_conduction_band_eV": -0.18, "growth_for_these_limits": "the best for each doping"}, "ground_state": {"method": "r²SCAN+rVV10", "program": "our DFT code", "energy_above_hull_meV_per_atom": 0, "magnetic_order": "none"}, "notes_on_the_results": {"notes": ["Aligned by the mean electrostatic potential, HSE06's valence-band top lies 0.34 eV below r²SCAN+rVV10's, and its conduction-band bottom 0.20 eV above r²SCAN+rVV10's, whose gap is 2.95 eV with the supercell's settings. The chemical potentials are bounded by the crystal's competing phases, calculated in our DFT code with r²SCAN+rVV10 at 0 K. Any lower form of its own formula is ignored.", "p-type limit: 0.89 eV, counted from the valence-band top into the gap. With the Fermi level there, La on K (2+) costs nothing. This is in the growth that favours p-type doping most, with chemical potentials, counted from the elements at 0 K, of −1.85 eV for K, −6.20 eV for La and −0.39 eV for S, in equilibrium with solid K₂S₂ from the Materials Project and solid K₂S₃ from the Materials Project.", "In that growth, with the Fermi level at the valence-band top, the formation energies, in the order in which the donors would pin it, are −1.78 eV for La on K (2+), −0.30 eV for the S vacancy (2+), 0.30 eV for K on S (3+), 0.85 eV for S on La (4+, spin 1/2), 0.64 eV for S on K (3+), 0.76 eV for S on La (3+), 0.96 eV for interstitial La (3+), 0.38 eV for interstitial K (+), 1.01 eV for S on K (2+, spin 1/2), 4.83 eV for La on S (6+, spin 1/2), 4.15 eV for La on S (5+), 1.82 eV for S on La (2+, spin 1/2), 3.79 eV for La on S (4+, spin 1/2), 1.92 eV for K on S (2+, spin 1/2), 1.29 eV for La on K (+, spin 1/2), 1.59 eV for S on La (+), 3.23 eV for interstitial La (2+, spin 1/2), 1.70 eV for S on K (+), 1.73 eV for the S vacancy (+, spin 1/2), 5.45 eV for La on S (3+), 7.65 eV for La on S (2+, spin 1/2), 4.76 eV for K on S (+) and 10.84 eV for La on S (+, spin 1). Where a defect costs more at a greater charge, by these energies it never takes that charge with the Fermi level in the gap. La on K (2+) has 6 S at 2.99 Å, where K had 6 S at 3.23 Å.", "n-type limit: −0.18 eV, counted from the conduction-band bottom into the gap, and so inside the band. Only with the Fermi level there would K on La (2−) cost nothing. In a gap this wide, the error in that edge leaves it open whether n-type doping is hindered. This is in the growth that favours n-type doping most, with chemical potentials, counted from the elements at 0 K, of 0.00 eV for K, −1.05 eV for La and −3.89 eV for S, in equilibrium with elemental K and solid LaS from the Materials Project.", "In that growth, with the Fermi level at the conduction-band bottom, the formation energies, in the order in which the acceptors would pin it, are 0.35 eV for K on La (2−), 2.68 eV for the La vacancy (3−), 1.37 eV for the K vacancy (−), 4.70 eV for S on K (3−), 7.91 eV for S on La (5−), 3.86 eV for interstitial S (2−), 7.74 eV for S on La (4−, spin 1/2), 6.55 eV for S on La (3−), 4.85 eV for the La vacancy (2−, spin 1/2), 5.04 eV for La on S (2−, spin 1/2), 5.37 eV for S on K (2−, spin 1/2), 3.41 eV for K on La (−, spin 1/2), 8.16 eV for S on La (2−, spin 1/2), 4.76 eV for La on S (−), 4.88 eV for interstitial S (−, spin 1/2), 5.53 eV for S on K (−) and 9.71 eV for S on La (−). Where a defect costs more at a greater charge, by these energies it never takes that charge with the Fermi level in the gap. K on La (2−) has 6 S at 3.13 Å, where La had 6 S at 2.91 Å.", "HSE06 often falls short in a gap this wide. DD-RSH-CAM, a hybrid whose exact exchange follows the crystal's screening in r²SCAN, puts the band edges 4.2 eV apart, by our DFT code and without spin–orbit coupling. With its edges in place of HSE06's, the same defects would give a p-type limit of 1.30 eV and an n-type limit of 0.15 eV. In our tests on four oxides and nitrides, published n-type limits lay within about 0.2 eV of DD-RSH-CAM's, and three p-type ones between the two hybrids'.", "The S vacancy (2−), the S vacancy (−), K on S (−) and La on S (3−) are left out, since each doesn't hold that charge here, and gives electrons to the conduction band or to distant atoms. Whether a defect holds a charge was tested only in PBEsol or r²SCAN, so a state that is left out might be held with the Fermi level between r²SCAN's band edge and HSE06's. The n-type limit lies beyond r²SCAN's own band edge, so such a state could pin the Fermi level sooner. A hole or an electron in a wide orbital that is made of a band's own states is taken to move with that band's edge from r²SCAN to HSE06. The formation energies above include that change, which is 0.34 eV for S on La (2+, spin 1/2), 0.20 eV for La on K (+, spin 1/2) and 0.34 eV for K on La (−, spin 1/2)."]}, "run_times": {"this_property": ["Our DFT code, r²SCAN single point, 2 runs (4 atoms): 4 s (108 k-points) and 5 s (392 k-points) on 4 vCPUs (AMD EPYC).", "Our DFT code, r²SCAN single point with band energies, 2 runs (4 atoms, 108 k-points): 5 s (bands at 68 k-points) and 6 s (bands at 8 k-points) on 4 vCPUs (AMD EPYC).", "Our DFT code, HSE06 single point with band energies (4 atoms, 108 k-points, bands at 1 k-point): 20 s on 16 vCPUs (Intel Xeon).", "Our DFT code, r²SCAN single point with band energies (4 atoms, 196 k-points, bands at 4 k-points): 5 s on 4 vCPUs (Intel Xeon).", "Our DFT code, r²SCAN DFPT Γ-point phonons, permittivity and Born charges with their ground state (4 atoms, 108 k-points, further k-points of its own for the field's response): 33 s on 4 vCPUs (Intel Xeon).", "pydefect, finite-size charge corrections, 116 runs: 2 to 3 s each on 4 vCPUs, summing to 4.8 min.", "Our DFT code, r²SCAN DFPT permittivity and Born charges with their ground state (4 atoms, 108 k-points, further k-points of its own for the field's response): 13 s on 4 vCPUs (AMD EPYC).", "Our DFT code, RPA@r²SCAN dielectric matrix at one q-point with its ground state (4 atoms, 4 k-points, 1,029 empty bands, 150 eV screening cutoff): 11 s on 16 vCPUs (Intel Xeon).", "Our DFT code, DD-RSH-CAM single point (4 atoms, 108 k-points): 13 s on 16 vCPUs (Intel Xeon).", "Our DFT code, DD-RSH-CAM's screened stand-in single point with band energies (4 atoms, 108 k-points, bands at 1 k-point): 44 s on 16 vCPUs (Intel Xeon).", "Its runs, timed or not, include those on the perfect crystal, and any on an element, but not those behind its hull of competing phases."]}}